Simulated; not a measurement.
{"formula": "Hf6Rh5Ir", "space_group": "Immm", "property": "plasma frequency and Fermi velocity", "method": {"name": "r²SCAN", "program": "The DFT code and BoltzTraP2 26.3.1", "known_error": "In our tests on 28 metals, its plasma frequencies missed the measured ones by 13% in the median and were mostly too high, most of all in the magnets Fe and FeSn, at 1.7 and 2.6 times the measured."}, "notes": ["BoltzTraP2 interpolated the bands from 6344 irreducible k-points. The sums over the Fermi surface are at 300 K, without spin–orbit coupling. The plasma frequency is Drude's, unscreened. All electrons are taken to have one mean free path λ, which isn't calculated. Correlations that make electrons heavier are left out."], "caution": "The crystal's structure or ground state is in some doubt; see the notes after the results.", "structure": {"cell": {"a": 4.581, "b": 6.52, "c": 13.891}, "sites": [["Hf", "4g", 0, 0.2536, 0], ["Hf", "8l", 0, 0.2474, 0.3344], ["Rh", "2b", 0, 0.5, 0.5], ["Rh", "4i", 0, 0, 0.1613], ["Rh", "4j", 0.5, 0, 0.3215], ["Ir", "2c", 0.5, 0.5, 0]], "relaxed_in": "r²SCAN", "starting_structure": "a calculated one from the Alexandria database"}, "values": {"plasma_frequency_eV": 4.65, "rms_fermi_velocity_1e5_m_per_s": 4.41, "resistivity_times_mean_free_path_1e-16_ohm_m2": 10.6, "lowest_plasma_frequency_eV": 4.06, "highest_plasma_frequency_eV": 5.41, "resistivity_times_mean_free_path_along_best_axis_1e-16_ohm_m2": 8.05, "resistivity_times_mean_free_path_along_worst_axis_1e-16_ohm_m2": 13.5}, "ground_state": {"method": "r²SCAN", "program": "dft", "energy_above_hull_meV_per_atom": 74, "magnetic_order": "none"}, "notes_on_the_results": {"notes": ["The plasma frequency is 5.41 eV along b, 4.35 along c and 4.06 along a, with a root mean square of 4.65. On their own k-mesh, these sums have 0.73 states per eV and atom at the Fermi level.", "The resistivity times λ is 8.05 × 10⁻¹⁶ Ω m² along b, 12.0 along c and 13.5 along a, with a harmonic mean of 10.6.", "The remaining notes are on the crystal's structure and ground state.", "The crystal's relaxation began in space group C2/m with 12 atoms in the primitive cell, and ended within 0.03 Å of the higher symmetry of space group Immm.", "Started from a learned potential's guess instead, DFT relaxes the crystal into another form, with space group C2/m and 17.24 Å³ per atom, which is 8 meV per atom lower, and which the energy above the hull doesn't count."]}, "run_times": {"this_property": ["r²SCAN single point with band energies, 17 runs (12 atoms, 224 k-points): from 19 s (bands at 320 k-points) to 2.1 min (bands at 906 k-points) on 16 vCPUs, summing to 18 min.", "BoltzTraP2, band interpolation and Boltzmann transport, 4 runs (12 atoms, 10 bands): from 5 s (104 irreducible k-points) to 30 s (2,111 irreducible k-points) on 4 vCPUs (AMD EPYC), summing to 48 s.", "BoltzTraP2, band interpolation and Boltzmann transport (12 atoms, 10 bands, 6,344 irreducible k-points): 1.9 min on 32 vCPUs (AMD EPYC).", "Together these used 5.9 vCPU-hours."]}}